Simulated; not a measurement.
{"formula": "ZnC6H2O4N2·2H2O", "space_group": "P-1", "property": "electric field gradients and quadrupole couplings", "method": {"name": "r²SCAN+rVV10", "program": "dft", "known_error": "In our tests on 74 crystals, 83 quadrupole couplings of various elements lay typically 10% from the measured ones, and within 25% four times in five, though small ones can be far off."}, "notes": ["The gradients are for atoms at rest. Vzz is the tensor's principal value of largest size. A coupling is the size of eQVzz/h, for the isotope's tabulated quadrupole moment Q (Stone, IAEA, INDC(NDS)-0833, 2021). A site's number counts its element's sites in the structure's order.", "Our tests had no ²H, and no ¹⁴N in a molecule. Where water or a CH₃, NH₃ or NH₄ group turns, a measured coupling is an average, and can be far smaller.", "The remaining notes are on the crystal's structure and ground state.", "The gap in r²SCAN+rVV10 is typically 20 to 30% too narrow, by our tests."], "caution": "Some of these results are doubtful; see the notes after them.", "structure": {"cell": {"a": 4.973, "b": 6.392, "c": 7.007, "alpha": 100.38, "beta": 102.99, "gamma": 112.57}, "sites": [["Zn", "1a", 0, 0, 0], ["C", "2i", 0.0938, 0.8758, 0.3796], ["C", "2i", 0.1058, 0.8575, 0.576], ["C", "2i", 0.2151, 0.7454, 0.247], ["O", "2i", 0.1916, 0.7724, 0.0697], ["O", "2i", 0.3351, 0.6288, 0.3233], ["O", "2i", 0.4365, 0.287, 0.1323], ["N", "2i", 0.0132, 0.9832, 0.695], ["H", "2i", 0.1978, 0.7459, 0.6371], ["H", "2i", 0.4274, 0.436, 0.1912], ["H", "2i", 0.4182, 0.6934, 0.9452]], "relaxed_in": "r²SCAN+rVV10", "starting_structure": "a measured one from the Crystallography Open Database"}, "values": {"sites": {"Zn": {"Vzz_1e21_V_per_m2": 3.04, "asymmetry": 0.9, "isotope": "67Zn", "quadrupole_coupling_size_MHz": 8.96, "highest_NQR_line_MHz": 2.41}, "C1": {"Vzz_1e21_V_per_m2": 2.82, "asymmetry": 0.68}, "C2": {"Vzz_1e21_V_per_m2": 3.65, "asymmetry": 0.81}, "C3": {"Vzz_1e21_V_per_m2": 3.34, "asymmetry": 0.27}, "O1": {"Vzz_1e21_V_per_m2": 9.94, "asymmetry": 0.96, "isotope": "17O", "quadrupole_coupling_size_MHz": 6.15, "highest_NQR_line_MHz": 1.64}, "O2": {"Vzz_1e21_V_per_m2": -13.4, "asymmetry": 0.33, "isotope": "17O", "quadrupole_coupling_size_MHz": 8.27, "highest_NQR_line_MHz": 2.43}, "O3": {"Vzz_1e21_V_per_m2": -12.5, "asymmetry": 0.78, "isotope": "17O", "quadrupole_coupling_size_MHz": 7.75, "highest_NQR_line_MHz": 2.12}, "N": {"Vzz_1e21_V_per_m2": -8.21, "asymmetry": 0.43, "Vzz_axis": "at 59° to its shortest bond (to C)", "isotope": "14N", "quadrupole_coupling_size_MHz": 4.06, "highest_NQR_line_MHz": 3.48}, "H1": {"Vzz_1e21_V_per_m2": 2.67, "asymmetry": 0.06, "isotope": "2H", "quadrupole_coupling_size_MHz": 0.184, "highest_NQR_line_MHz": 0.141}, "H2": {"Vzz_1e21_V_per_m2": 3.03, "asymmetry": 0.13, "isotope": "2H", "quadrupole_coupling_size_MHz": 0.209, "highest_NQR_line_MHz": 0.164}, "H3": {"Vzz_1e21_V_per_m2": 3.34, "asymmetry": 0.1, "isotope": "2H", "quadrupole_coupling_size_MHz": 0.231, "highest_NQR_line_MHz": 0.179}}}, "ground_state": {"method": "r²SCAN+rVV10", "program": "dft", "energy_above_hull_meV_per_atom": 150, "magnetic_order": "none"}, "notes_on_the_results": {"notes": ["By Löwdin's projections, N's p orbital along the axis of Vzz holds 1.60 electrons, and the two across it 1.16 each on average. These counts move charge from anions to cations, so they compare only between sites with like neighbours, and to about 0.03 electron. In our tests such counts followed large changes of a gradient, but not always those of about 10%.", "Where the asymmetry is near 1, Vzz's sign and axis say little.", "The remaining notes are on the crystal's structure and ground state.", "Its volume ends 6% smaller than in the measured structure from which it began. The calculation leaves out thermal and zero-point expansion."]}, "run_times": {"this_property": ["r²SCAN+rVV10 single point with electric field gradients (21 atoms, 240 k-points): 12 s on 16 vCPUs (AMD EPYC).", "r²SCAN+rVV10 single point (21 atoms, 240 k-points): 14 s on 16 vCPUs (AMD EPYC).", "Together these used 6.9 vCPU-minutes."]}}